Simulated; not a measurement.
{"formula": "La3Ag3Ga", "space_group": "C2/m", "property": "magnetic ground state among collinear orders", "method": {"name": "r²SCAN", "program": "dft", "known_error": "On metals with no moment on V to Ni or in an f shell in our tests, it told rightly whether a magnet has a net moment or is an antiferromagnet in 4 of 7, gave moments to 7 of 18 that have no magnetic order, and made weak magnets' moments several times too large. Its competing phases and elements may have used any of our builds. Put on one zero, their energies agreed within 0.13 meV per atom in nine of ten, but about one magnetic run in fifty ended in another state."}, "notes": ["The moments are spins alone, and a site's is that within a sphere whose radius is about 0.4 of its atom's shortest bond.", "A label such as La2 counts that element's sites, in the structure's order.", "The polarisation is averaged over about 0.1 eV."], "caution": "Some of these results are doubtful; see the notes after them.", "values": {"magnetic_order": "ferromagnetic", "kind_of_order_is_decided_in_this_method": false, "net_moment_μB_per_formula_unit": 0.44, "magnetisation_T": 0.027, "site_moments_μB": {"La2": 0.08, "La3": 0.05}, "spin_polarisation_at_fermi_level_percent": 0, "list_of_orders": [{"order": "parallel spins", "energy_meV_per_magnetic_atom": 0}, {"order": "no moments", "energy_meV_per_magnetic_atom": 5.0}]}, "structure": {"cell": {"a": 11.073, "b": 4.507, "c": 15.912, "beta": 108.32}, "sites": [["La", "4i", 0.0483, 0, 0.3954], ["La", "4i", 0.1017, 0, 0.9189], ["La", "4i", 0.2572, 0, 0.2382], ["Ag", "4i", 0.3637, 0, 0.4572], ["Ag", "4i", 0.3898, 0, 0.9228], ["Ag", "4i", 0.455, 0, 0.7633], ["Ga", "4i", 0.2492, 0, 0.612]], "relaxed_in": "r²SCAN", "starting_structure": "a calculated one from the Alexandria database"}, "ground_state": {"method": "r²SCAN", "program": "dft", "energy_above_hull_meV_per_atom": 55}, "notes_on_the_results": {"notes": ["By their coarse meshes of k-points, the list's energies can be several meV off.", "The magnetic order is undecided, since a rougher run with opposed spins, which are slight within the atomic spheres, ended near or below parallel spins and wasn't followed up. The values are for the lowest of the other states. DFT often gives a metal weak moments that the real one lacks, so this one's may not be real.", "No state is clearly lower than this one, of those found from seven collinear starts. The list's distances and energies, per magnetic atom, are from rougher runs with fewer k-points, on the structure relaxed from parallel spins. With the two compared states relaxed and with the full k-points, the best other state lies 5.0 meV per magnetic atom higher. Most of the moment lies outside the spheres of the atoms that count as magnetic, so these energies aren't couplings between those atoms' spins. One rougher run, whose opposed spins are slight within the atomic spheres, ended 2.9 meV per magnetic atom above parallel spins, and isn't counted among the other states. So parallel spins may lead by less or not at all. The atoms that count as magnetic here are 2/3 of the La."]}}